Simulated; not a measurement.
{"material": "amorphous SiO₂/largely crystalline HfO₂ with an oxide layer of 75% La and 25% Al", "family": "dipole layers between amorphous silica and largely crystalline hafnia", "design": {"dopant": "La", "codopant": "Al", "share": 25}, "added_cations_1e14_per_cm2": {"Al": 1.81, "La": 5.44}, "method": "Learned potentials made this structure. NEP89 quenched the two films, and PET-MAD relaxed them, and then, with every mass set to 25 u, melted the middle of the stack at 5000 K, held it at 3200 K for 4.5 ps, cooled it to 1400 K in 9 ps and then to 100 K, and relaxed it. r²SCAN at 500 eV (PAW, Γ point, dipole correction) then relaxed it for up to 12 steps, towards 0.12 eV/Å. Atoms tagged 0 stayed where the potentials put them, and those tagged 2 moved as one body. The undoped stacks' and crystalline oxides' values were calculated beforehand in the DFT code, with the same PAW files. A threshold shift is the vacuum step of a blank, which is the same stack with a layer of HfO₂, less this stack's.", "check_against_measurements": "This method missed its check: for six elements, differences between mean shifts were 0.32 V off, where 0.25 was allowed and predicting no change gives 0.44. That supports a large change's direction, and not its size. The other quantities are unchecked. Measured with Al alone, in other stacks: +40 mV for each 10¹⁴/cm² (Suarez-Segovia et al., IEEE Electron Device Letters), and +0.12 V for 0.56 nm of its oxide (Zheng et al., IEEE Transactions on Electron Devices, 2022).", "limits": "There is no silicon channel, gate metal or fixed charge, and the layer was put at the interface by hand. The potentials have no explicit long-range electrostatics. PET-MAD's energies favour large dipoles more than r²SCAN's do, so it probably exaggerates differences between layers. The slab's free faces can set its gap. The melt's height is fixed by an assumed volume for each oxide, which the added thickness mostly repeats.", "note": "This is one small glass. Its step scatters from glass to glass by 0.6 to 1.2 V, depending on the layer, so only the mean of many is a prediction. A state's shares are as the DFT code divides it among the atoms, and another division would give other shares.", "zero_of_the_shifts": "The blank only adds HfO₂ to HfO₂, which should shift nothing, yet its vacuum step lies 0.26 ± 0.05 V from that of the stack with no layer, for an unknown cause. So the zero of these shifts is unsure by about that much, and those from the blank were mostly more negative than the measured ones.", "threshold_shift_of_all_cells_V": {"mean": -0.486, "standard_error": 0.073, "cells": 128, "mean_from_the_stack_with_no_layer": -0.221}, "r2SCAN": {"vacuum_step_hafnia_less_silica_eV": -0.977, "slab_gap_eV": 4.283, "highest_filled_state_shares": {"O": 0.93, "Si": 0.03, "Hf": 0.01, "La": 0.03, "Al": 0.0}, "lowest_empty_state_shares": {"O": 0.38, "Si": 0.0, "Hf": 0.61, "La": 0.0, "Al": 0.0}, "threshold_shift_V": -0.567, "largest_force_left_eV_per_angstrom": 0.098, "dopants": {"Al": {"effective_coordination_number": 4.35, "oxygen_bond_angstrom": 1.807, "share_of_its_oxygens_on_Si": 0.12, "share_of_its_oxygens_on_Hf": 0.75}, "La": {"effective_coordination_number": 5.65, "oxygen_bond_angstrom": 2.444, "share_of_its_oxygens_on_Si": 0.67, "share_of_its_oxygens_on_Hf": 0.37}}, "Si_O_Si_bridges": 41, "oxygens_on_one_Si": 14, "O_O_bonds": 0}, "structure_from_the_learned_potentials": {"cell_angstrom": [10.5, 10.5, 29.0], "elements": "O Si Si Si O O O Si O O O O O O O Si O O Si Si O O Si O O Si O O Si O Si O Si O Si O O O Si O O O O O Si Si O O O Si O O O O Si O O Si O O O O O Si O Si O Si Si Si O O O O O Hf O Hf O O Hf Hf Hf Hf Hf O O O Hf O O O O Hf O Hf O O O O O O O O O O O O O Hf O Hf Hf O Hf Hf O O O O Hf Hf O O O Hf O O Hf O Hf Hf Hf O O O Hf O O O O Hf O O O O O La Al O La O O Al O O O O La O La La O La", "tags": "11101010011010101100010010001110100001111110111101101010100001010011101011112111111121212122222122121222122212212221111121112221112222112212212111111111111111111111", "positions_angstrom": [[1.616, 10.22, 14.035], [7.387, 8.549, 10.33], [2.744, 8.367, 10.115], [6.634, 8.382, 7.474], [4.593, 0.902, 16.152], [3.826, 2.789, 8.788], [3.052, 7.298, 11.404], [9.465, 2.589, 8.241], [0.504, 2.255, 7.777], [1.812, 5.241, 12.737], [1.155, 8.654, 9.97], [0.215, 10.23, 7.735], [6.811, 9.533, 11.48], [9.564, 5.928, 6.054], [3.056, 2.886, 12.164], [0.152, 10.073, 6.099], [0.58, 3.29, 11.363], [6.97, 4.593, 11.654], [8.408, 1.641, 5.804], [4.251, 2.934, 7.249], [5.741, 6.997, 7.475], [4.835, 5.598, 10.763], [5.97, 5.375, 7.396], [7.142, 5.053, 6.332], [9.991, 5.793, 13.666], [5.689, 0.572, 6.066], [8.088, 7.968, 6.93], [10.138, 7.206, 8.364], [0.113, 1.839, 10.863], [3.618, 9.658, 10.168], [6.417, 5.435, 10.376], [8.391, 1.663, 7.439], [3.373, 6.073, 10.287], [6.766, 9.087, 8.916], [2.854, 0.858, 6.112], [1.548, 0.157, 5.44], [4.211, 0.313, 5.396], [1.333, 1.112, 9.964], [10.321, 7.72, 9.915], [0.762, 2.143, 14.142], [7.008, 6.955, 10.41], [9.62, 10.37, 14.383], [2.419, 4.795, 10.315], [4.683, 4.481, 6.949], [0.318, 0.693, 13.661], [6.142, 10.211, 12.852], [5.696, 8.929, 13.732], [9.394, 2.126, 9.817], [3.076, 2.492, 6.187], [8.15, 0.255, 15.031], [3.172, 7.122, 9.056], [6.43, 4.784, 8.832], [9.013, 8.604, 10.312], [9.149, 4.119, 7.845], [0.578, 6.349, 12.654], [2.651, 0.53, 7.722], [4.928, 0.732, 12.561], [9.586, 7.378, 6.831], [9.504, 0.503, 5.406], [8.792, 3.213, 5.406], [6.974, 1.133, 5.216], [5.691, 4.627, 14.183], [6.045, 9.573, 6.561], [7.138, 4.856, 13.343], [5.433, 1.809, 7.103], [8.686, 4.574, 6.351], [10.385, 0.797, 12.068], [1.736, 8.605, 14.51], [1.999, 3.994, 11.691], [1.196, 0.878, 8.356], [7.226, 0.568, 13.722], [10.424, 8.464, 5.934], [8.047, 5.166, 19.549], [10.441, 5.732, 18.807], [6.492, 2.459, 18.15], [8.532, 6.738, 18.368], [10.036, 1.297, 21.969], [3.257, 3.993, 19.756], [4.749, 7.883, 20.068], [2.835, 5.378, 18.287], [4.791, 1.259, 18.201], [9.817, 4.023, 19.633], [10.118, 9.417, 19.645], [6.552, 9.226, 19.619], [6.536, 5.076, 23.358], [1.325, 7.968, 19.984], [4.787, 9.028, 23.722], [10.009, 8.132, 18.032], [4.787, 7.66, 22.252], [3.146, 7.95, 17.961], [3.031, 3.825, 21.772], [6.535, 6.543, 21.963], [10.039, 3.825, 21.775], [10.035, 5.074, 23.36], [3.033, 1.296, 21.966], [8.25, 1.35, 18.2], [4.783, 3.778, 23.722], [1.288, 9.024, 23.724], [9.553, 3.026, 17.956], [10.034, 6.544, 21.967], [4.78, 10.396, 19.756], [1.288, 3.778, 23.734], [1.285, 0.967, 23.784], [8.285, 0.971, 23.783], [1.316, 0.056, 20.007], [8.282, 6.222, 23.781], [6.542, 3.823, 21.774], [4.786, 0.969, 23.776], [6.466, 10.435, 17.914], [4.786, 2.41, 22.251], [6.543, 9.073, 21.768], [1.353, 1.495, 18.34], [1.285, 7.659, 22.249], [1.284, 6.221, 23.781], [8.286, 7.661, 22.25], [1.258, 6.951, 17.64], [1.211, 5.364, 16.384], [4.79, 2.636, 20.132], [8.328, 1.437, 16.098], [3.299, 8.343, 14.609], [10.036, 10.321, 23.355], [2.967, 9.292, 19.628], [1.252, 2.998, 19.9], [3.297, 2.82, 18.149], [3.037, 6.545, 21.967], [6.538, 10.324, 23.354], [10.038, 9.074, 21.768], [10.167, 0.428, 18.118], [6.458, 3.909, 19.539], [8.33, 7.938, 20.115], [1.285, 2.412, 22.258], [8.288, 2.414, 22.256], [3.035, 10.321, 23.353], [8.291, 3.779, 23.733], [8.228, 2.648, 20.107], [0.939, 8.124, 15.839], [3.034, 5.073, 23.358], [6.539, 1.295, 21.964], [7.649, 9.348, 15.663], [4.787, 6.221, 23.784], [8.289, 9.028, 23.725], [4.732, 6.586, 18.378], [3.035, 9.073, 21.767], [7.198, 6.492, 13.502], [3.734, 3.982, 15.736], [1.4, 2.636, 16.629], [4.866, 5.228, 19.948], [3.318, 1.944, 14.532], [2.415, 4.11, 16.89], [8.682, 6.066, 16.494], [9.88, 3.81, 15.514], [0.998, 7.825, 13.247], [6.541, 7.683, 18.168], [5.24, 4.901, 15.929], [4.917, 6.651, 16.028], [8.178, 3.869, 14.014], [2.885, 0.22, 18.066], [8.265, 10.423, 19.715], [5.298, 9.124, 16.099], [0.062, 6.589, 11.091], [4.692, 6.879, 13.466], [4.022, 1.361, 10.463], [5.798, 4.89, 17.649], [8.977, 7.536, 14.833]]}, "structure_after_r2SCAN": {"cell_angstrom": [10.5, 10.5, 29.0], "elements": "O Si Si Si O O O Si O O O O O O O Si O O Si Si O O Si O O Si O O Si O Si O Si O Si O O O Si O O O O O Si Si O O O Si O O O O Si O O Si O O O O O Si O Si O Si Si Si O O O O O Hf O Hf O O Hf Hf Hf Hf Hf O O O Hf O O O O Hf O Hf O O O O O O O O O O O O O Hf O Hf Hf O Hf Hf O O O O Hf Hf O O O Hf O O Hf O Hf Hf Hf O O O Hf O O O O Hf O O O O O La Al O La O O Al O O O O La O La La O La", "tags": "11101010011010101100010010001110100001111110111101101010100001010011101011112111111121212122222122121222122212212221111121112221112222112212212111111111111111111111", "positions_angstrom": [[1.382, 10.098, 13.87], [7.299, 8.503, 10.332], [2.623, 8.316, 10.011], [6.634, 8.382, 7.474], [4.276, 0.731, 15.923], [3.826, 2.789, 8.788], [2.925, 7.226, 11.272], [9.465, 2.589, 8.241], [0.504, 2.255, 7.777], [1.73, 5.175, 12.62], [1.041, 8.654, 10.009], [0.215, 10.23, 7.735], [6.666, 9.521, 11.406], [9.564, 5.928, 6.054], [2.992, 2.842, 12.002], [0.152, 10.073, 6.099], [0.48, 3.213, 11.342], [6.768, 4.476, 11.547], [8.408, 1.641, 5.804], [4.251, 2.934, 7.249], [5.741, 6.997, 7.475], [4.68, 5.56, 10.601], [5.97, 5.375, 7.396], [7.142, 5.053, 6.332], [9.81, 5.615, 13.493], [5.689, 0.572, 6.066], [8.088, 7.968, 6.93], [10.138, 7.206, 8.364], [0.023, 1.767, 10.823], [3.555, 9.563, 9.999], [6.286, 5.415, 10.339], [8.391, 1.663, 7.439], [3.212, 6.015, 10.129], [6.766, 9.087, 8.916], [2.854, 0.858, 6.112], [1.548, 0.157, 5.44], [4.211, 0.313, 5.396], [1.294, 1.084, 9.96], [10.243, 7.677, 9.919], [0.533, 2.017, 13.951], [6.856, 6.936, 10.426], [9.377, 10.256, 14.227], [2.265, 4.732, 10.172], [4.683, 4.481, 6.949], [0.087, 0.561, 13.511], [5.91, 10.07, 12.768], [5.516, 8.728, 13.564], [9.324, 2.091, 9.781], [3.076, 2.492, 6.187], [7.91, 0.125, 14.885], [2.97, 7.074, 8.919], [6.43, 4.784, 8.832], [8.922, 8.509, 10.375], [9.149, 4.119, 7.845], [0.422, 6.201, 12.535], [2.651, 0.53, 7.722], [4.648, 0.541, 12.514], [9.586, 7.378, 6.831], [9.504, 0.503, 5.406], [8.792, 3.213, 5.406], [6.974, 1.133, 5.216], [5.462, 4.461, 14.017], [6.045, 9.573, 6.561], [6.919, 4.69, 13.22], [5.433, 1.809, 7.103], [8.686, 4.574, 6.351], [10.186, 0.65, 11.919], [1.512, 8.496, 14.334], [1.909, 3.931, 11.558], [1.196, 0.878, 8.356], [6.953, 0.469, 13.623], [10.424, 8.464, 5.934], [7.697, 5.009, 19.258], [10.082, 5.576, 18.522], [6.138, 2.328, 17.869], [8.166, 6.576, 18.073], [9.66, 1.145, 21.671], [2.9, 3.858, 19.474], [4.395, 7.739, 19.792], [2.482, 5.267, 18.035], [4.43, 1.133, 17.948], [9.465, 3.892, 19.367], [9.743, 9.248, 19.343], [6.199, 9.077, 19.346], [6.16, 4.924, 23.059], [0.966, 7.8, 19.66], [4.411, 8.876, 23.424], [9.632, 7.964, 17.728], [4.411, 7.508, 21.953], [2.828, 7.838, 17.689], [2.655, 3.674, 21.473], [6.159, 6.392, 21.665], [9.663, 3.674, 21.476], [9.659, 4.923, 23.062], [2.658, 1.145, 21.668], [7.891, 1.208, 17.986], [4.407, 3.627, 23.424], [0.912, 8.873, 23.425], [9.298, 2.819, 17.741], [9.659, 6.393, 21.669], [4.412, 10.244, 19.475], [0.912, 3.626, 23.436], [0.909, 0.816, 23.486], [7.909, 0.819, 23.485], [0.927, -0.103, 19.727], [7.906, 6.071, 23.483], [6.167, 3.672, 21.476], [4.411, 0.817, 23.478], [6.132, 10.314, 17.685], [4.41, 2.258, 21.952], [6.167, 8.921, 21.47], [0.928, 1.367, 18.063], [0.909, 7.508, 21.95], [0.908, 6.069, 23.483], [7.91, 7.51, 21.951], [0.933, 6.824, 17.404], [0.916, 5.253, 16.122], [4.424, 2.486, 19.846], [8.04, 1.335, 15.912], [3.072, 8.229, 14.397], [9.66, 10.17, 23.056], [2.601, 9.178, 19.335], [0.904, 2.846, 19.631], [2.995, 2.737, 17.85], [2.661, 6.394, 21.669], [6.162, 10.173, 23.055], [9.662, 8.922, 21.469], [9.792, 0.235, 17.83], [6.095, 3.77, 19.258], [7.963, 7.784, 19.817], [0.909, 2.26, 21.96], [7.912, 2.262, 21.958], [2.659, 10.169, 23.055], [7.915, 3.628, 23.434], [7.862, 2.504, 19.818], [0.7, 8.039, 15.653], [2.658, 4.922, 23.06], [6.163, 1.144, 21.665], [7.428, 9.215, 15.511], [4.411, 6.07, 23.486], [7.913, 8.876, 23.426], [4.377, 6.45, 18.128], [2.659, 8.921, 21.468], [6.996, 6.318, 13.38], [3.431, 3.868, 15.484], [1.088, 2.53, 16.394], [4.504, 5.085, 19.684], [3.064, 1.813, 14.323], [2.109, 3.996, 16.636], [8.342, 5.902, 16.215], [9.608, 3.682, 15.32], [0.765, 7.706, 13.091], [6.179, 7.556, 17.886], [4.95, 4.745, 15.72], [4.593, 6.486, 15.8], [7.94, 3.647, 13.806], [2.507, 0.135, 17.815], [7.913, 10.276, 19.483], [5.034, 8.973, 15.898], [-0.031, 6.442, 10.964], [4.432, 6.688, 13.314], [4.0, 1.259, 10.373], [5.497, 4.76, 17.419], [8.736, 7.419, 14.605]]}, "run_times": ["melt and quench of 2 cells with the learned potential PET-MAD, 64 runs (164 atoms): 2,437 to 4,564 s each on 4 vCPUs (AMD EPYC, Intel Xeon).", "r²SCAN relaxation, 128 runs (164 atoms): 139 to 1,220 s each on 16 vCPUs (AMD EPYC, Intel Xeon).", "HSE06 single point, 4 runs (164 atoms): 522 to 1,167 s each on 16 vCPUs (AMD EPYC, Intel Xeon)."]}